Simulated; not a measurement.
{"formula": "CrTi3S8", "space_group": "R-3m", "property": "magnetic moments under pressure", "method": {"name": "r²SCAN+rVV10, from cells of slightly less and more volume with the shape and atoms relaxed, at 0 K", "program": "dft", "known_error": "In our tests of r²SCAN on three strongly magnetic metals, the net moment's fall with pressure was within 12% of the measured one in two of them, but three times too small in YFe₂, and in 29 crystals whose d ln m/d ln V was 1 or more, another meta-GGA found no magnetic order in half, and typically differed by a factor of two in the rest."}, "notes": ["Its molecules, chains or layers are only weakly bound to one another, so the modulus, and any slope per GPa, is rough.", "The remaining notes are on the crystal's structure and ground state.", "Without a U, r²SCAN+rVV10 can turn an insulating sulfide or selenide with moments into a metal, as r²SCAN did GaV₄S₈ in our tests, though most such metals had no gap in HSE06 either.", "r²SCAN+rVV10 can give a metal moments that are too large, or that the real one lacks, and can choose the wrong order."], "caution": "The crystal's structure or ground state is in some doubt; see the notes after the results.", "structure": {"cell": {"a": 6.735, "c": 17.757}, "sites": [["Cr", "3a", 0, 0, 0], ["Ti", "9e", 0.5, 0, 0], ["S", "6c", 0, 0, 0.2526], ["S", "18h", 0.165, 0.835, 0.0794]], "relaxed_in": "r²SCAN+rVV10", "starting_structure": "a calculated one from the Alexandria database"}, "values": {"log_moment_slope_with_log_volume": 0.17, "hydrostatic_bulk_modulus_GPa": 29.9}, "ground_state": {"method": "r²SCAN+rVV10", "program": "dft", "energy_above_hull_meV_per_atom": 56, "magnetic_order": "antiferromagnetic", "kind_of_order_is_decided_in_this_method": false}, "notes_on_the_results": {"notes": ["With 2% less and more volume (steps of 0.02 in ln V), and the shape and atoms relaxed, in the same magnetic order, the pressure changes by +0.71 and −0.49 GPa, which is a bulk modulus of 29.9 GPa. Each 1% of volume changes a by 0.09% and c by 0.83%.", "The integral of the spin density's size, which is 0.30 μB per atom, changes by −0.32% when squeezed and by +0.37% when stretched, so d ln m/d ln V is 0.17.", "The remaining notes are on the crystal's structure and ground state.", "The crystal's relaxation began in space group C2/m with 12 atoms in the primitive cell, and ended within 0.03 Å of the higher symmetry of space group R-3m.", "The magnetic order is undecided, since the lowest states are too close to rank with confidence."]}, "run_times": {"this_property": ["r²SCAN+rVV10 relaxation in a fixed cell, 9 runs (24 atoms, 192 k-points, spin-polarised): from 23 s to 2.0 min (both of those: 1 step) on 16 vCPUs, summing to 8.1 min."]}}